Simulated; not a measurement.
{"formula": "Mg2(PO4)Cl", "space_group": "Pna2_1", "property": "infrared spectrum", "method": {"name": "r²SCAN, from the harmonic vibrations at Γ and the Born charges", "program": "dft", "known_error": "In our tests of r²SCAN on 200 measured infrared and Raman lines of 41 crystals, half of the frequencies were within 1.6% and nine in ten within 7%, soft ones worst, but no intensity was compared with a measurement."}, "notes": ["By symmetry, the optical modes are 24A2, seen in Raman spectra alone; and 23A1 + 23B1 + 23B2, seen in both Raman and infrared spectra.", "Only a few kinds of bond are examined in naming a mode's motion, so it may also stretch others.", "The lines are at their harmonic, transverse frequencies. Stability away from Γ wasn't calculated. Intensities are areas, averaged over directions and for a mole of the formula as it's written. A relative one has the largest as 100, and is null where symmetry forbids the line. Brackets give the direction of the field that is absorbed. Only the main shares of the kinetic energy are given.", "The remaining notes are on the crystal's structure and ground state.", "The gap in r²SCAN is typically 20 to 30% too narrow, by our tests."], "values": {"infrared_active_lines": 69, "strongest_line_cm-1": 1052, "its_intensity_km_per_mol": 763, "total_intensity_km_per_mol": 4435, "highest_polar_longitudinal_frequency_cm-1": 1136, "lines": [{"frequency_cm-1": 84, "symmetry": "A2", "relative_intensity": null, "raman_active": true, "kinetic_energy": "Cl 61%, O 23%"}, {"frequency_cm-1": 87, "symmetry": "A1 (∥ c)", "relative_intensity": 0, "raman_active": true, "kinetic_energy": "O 36%, Mg 34%, P 19%"}, {"frequency_cm-1": 95, "symmetry": "B1 (∥ a)", "relative_intensity": 0, "raman_active": true, "kinetic_energy": "O 51%, Mg 25%, Cl 16%"}, {"frequency_cm-1": 102, "symmetry": "B2 (∥ b)", "relative_intensity": 0, "raman_active": true, "kinetic_energy": "O 42%, Mg 34%, P 23%", "motion": "shifts PO₄ groups"}, {"frequency_cm-1": 104, "symmetry": "A2", "relative_intensity": null, "raman_active": true, "kinetic_energy": "O 45%, Cl 26%, Mg 24%"}, {"frequency_cm-1": 112, "symmetry": "A1 (∥ c)", "relative_intensity": 2, "raman_active": true, "kinetic_energy": "Cl 67%, O 18%"}, {"frequency_cm-1": 116, "symmetry": "B2 (∥ b)", "relative_intensity": 2, "raman_active": true, "kinetic_energy": "Cl 61%, O 25%"}, {"frequency_cm-1": 118, "symmetry": "A1 (∥ c)", "relative_intensity": 0, "raman_active": true, "kinetic_energy": "O 38%, Cl 38%"}, {"frequency_cm-1": 129, "symmetry": "B1 (∥ a)", "relative_intensity": 0, "raman_active": true, "kinetic_energy": "Cl 82%"}, {"frequency_cm-1": 141, "symmetry": "B2 (∥ b)", "relative_intensity": 0, "raman_active": true, "kinetic_energy": "O 39%, Cl 34%, P 15%"}, {"frequency_cm-1": 145, "symmetry": "A2", "relative_intensity": null, "raman_active": true, "kinetic_energy": "O 37%, Mg 29%, Cl 19%"}, {"frequency_cm-1": 160, "symmetry": "B2 (∥ b)", "relative_intensity": 0, "raman_active": true, "kinetic_energy": "O 43%, Cl 39%, Mg 17%"}, {"frequency_cm-1": 161, "symmetry": "A1 (∥ c)", "relative_intensity": 5, "raman_active": true, "kinetic_energy": "O 46%, Mg 29%"}, {"frequency_cm-1": 162, "symmetry": "A2", "relative_intensity": null, "raman_active": true, "kinetic_energy": "Mg 38%, O 30%, Cl 22%"}, {"frequency_cm-1": 163, "symmetry": "B1 (∥ a)", "relative_intensity": 1, "raman_active": true, "kinetic_energy": "Cl 54%, O 23%, Mg 22%"}, {"frequency_cm-1": 168, "symmetry": "B1 (∥ a)", "relative_intensity": 0, "raman_active": true, "kinetic_energy": "Cl 35%, O 32%, Mg 22%"}, {"frequency_cm-1": 173, "symmetry": "A2", "relative_intensity": null, "raman_active": true, "kinetic_energy": "O 49%, Cl 27%"}, {"frequency_cm-1": 181, "symmetry": "B1 (∥ a)", "relative_intensity": 0, "raman_active": true, "kinetic_energy": "O 66%, Mg 22%"}, {"frequency_cm-1": 186, "symmetry": "A1 (∥ c)", "relative_intensity": 0, "raman_active": true, "kinetic_energy": "Cl 48%, Mg 29%, O 20%"}, {"frequency_cm-1": 190, "symmetry": "A2", "relative_intensity": null, "raman_active": true, "kinetic_energy": "O 38%, Cl 30%, Mg 27%"}, {"frequency_cm-1": 190, "symmetry": "B2 (∥ b)", "relative_intensity": 9, "raman_active": true, "kinetic_energy": "Cl 56%, O 17%"}, {"frequency_cm-1": 197, "symmetry": "B1 (∥ a)", "relative_intensity": 0, "raman_active": true, "kinetic_energy": "Mg 34%, O 33%, Cl 18%"}, {"frequency_cm-1": 205, "symmetry": "B2 (∥ b)", "relative_intensity": 0, "raman_active": true, "kinetic_energy": "O 37%, Mg 32%, Cl 29%"}, {"frequency_cm-1": 210, "symmetry": "A2", "relative_intensity": null, "raman_active": true, "kinetic_energy": "O 36%, Cl 34%"}, {"frequency_cm-1": 216, "symmetry": "A1 (∥ c)", "relative_intensity": 0, "raman_active": true, "kinetic_energy": "Cl 55%, O 31%"}, {"frequency_cm-1": 223, "symmetry": "A2", "relative_intensity": null, "raman_active": true, "kinetic_energy": "Cl 50%, Mg 38%"}, {"frequency_cm-1": 224, "symmetry": "A1 (∥ c)", "relative_intensity": 0, "raman_active": true, "kinetic_energy": "Mg 60%, O 33%"}, {"frequency_cm-1": 234, "symmetry": "B2 (∥ b)", "relative_intensity": 12, "raman_active": true, "kinetic_energy": "Mg 63%, Cl 28%"}, {"frequency_cm-1": 235, "symmetry": "B1 (∥ a)", "relative_intensity": 0, "raman_active": true, "kinetic_energy": "Mg 60%, Cl 17%"}, {"frequency_cm-1": 256, "symmetry": "B2 (∥ b)", "relative_intensity": 2, "raman_active": true, "kinetic_energy": "O 71%, Mg 19%", "motion": "turns PO₄ groups"}, {"frequency_cm-1": 256, "symmetry": "A1 (∥ c)", "relative_intensity": 0, "raman_active": true, "kinetic_energy": "O 54%, Cl 26%"}, {"frequency_cm-1": 262, "symmetry": "A2", "relative_intensity": null, "raman_active": true, "kinetic_energy": "Mg 34%, O 31%, Cl 22%"}, {"frequency_cm-1": 265, "symmetry": "B1 (∥ a)", "relative_intensity": 1, "raman_active": true, "kinetic_energy": "Cl 32%, Mg 28%, O 26%"}, {"frequency_cm-1": 275, "symmetry": "A1 (∥ c)", "relative_intensity": 0, "raman_active": true, "kinetic_energy": "O 49%, Mg 46%"}, {"frequency_cm-1": 277, "symmetry": "B1 (∥ a)", "relative_intensity": 17, "raman_active": true, "kinetic_energy": "O 69%, Mg 26%", "motion": "turns PO₄ groups"}, {"frequency_cm-1": 282, "symmetry": "B2 (∥ b)", "relative_intensity": 35, "raman_active": true, "kinetic_energy": "Mg 50%, O 42%", "motion": "stretches Mg–O"}, {"frequency_cm-1": 285, "symmetry": "A2", "relative_intensity": null, "raman_active": true, "kinetic_energy": "O 48%, Mg 43%"}, {"frequency_cm-1": 294, "symmetry": "B1 (∥ a)", "relative_intensity": 15, "raman_active": true, "kinetic_energy": "Mg 64%, O 24%"}, {"frequency_cm-1": 296, "symmetry": "A1 (∥ c)", "relative_intensity": 8, "raman_active": true, "kinetic_energy": "Mg 74%, O 17%"}, {"frequency_cm-1": 298, "symmetry": "B2 (∥ b)", "relative_intensity": 0, "raman_active": true, "kinetic_energy": "Mg 81%"}, {"frequency_cm-1": 312, "symmetry": "A2", "relative_intensity": null, "raman_active": true, "kinetic_energy": "Mg 56%, O 35%"}, {"frequency_cm-1": 314, "symmetry": "A1 (∥ c)", "relative_intensity": 27, "raman_active": true, "kinetic_energy": "Mg 67%, O 24%"}, {"frequency_cm-1": 319, "symmetry": "B2 (∥ b)", "relative_intensity": 0, "raman_active": true, "kinetic_energy": "Mg 64%, O 34%"}, {"frequency_cm-1": 319, "symmetry": "B1 (∥ a)", "relative_intensity": 0, "raman_active": true, "kinetic_energy": "Mg 76%"}, {"frequency_cm-1": 321, "symmetry": "A2", "relative_intensity": null, "raman_active": true, "kinetic_energy": "Mg 75%, O 23%", "motion": "stretches Mg–O"}, {"frequency_cm-1": 346, "symmetry": "A1 (∥ c)", "relative_intensity": 14, "raman_active": true, "kinetic_energy": "Mg 66%, O 26%", "motion": "stretches Mg–O"}, {"frequency_cm-1": 354, "symmetry": "A2", "relative_intensity": null, "raman_active": true, "kinetic_energy": "O 54%, Mg 38%", "motion": "stretches Mg–O"}, {"frequency_cm-1": 357, "symmetry": "B1 (∥ a)", "relative_intensity": 2, "raman_active": true, "kinetic_energy": "O 54%, Mg 42%", "motion": "stretches Mg–O"}, {"frequency_cm-1": 364, "symmetry": "B2 (∥ b)", "relative_intensity": 4, "raman_active": true, "kinetic_energy": "Mg 53%, O 34%"}, {"frequency_cm-1": 369, "symmetry": "A1 (∥ c)", "relative_intensity": 2, "raman_active": true, "kinetic_energy": "O 51%, Mg 44%", "motion": "stretches Mg–O"}, {"frequency_cm-1": 372, "symmetry": "A2", "relative_intensity": null, "raman_active": true, "kinetic_energy": "Mg 62%, O 25%", "motion": "stretches Mg–O"}, {"frequency_cm-1": 372, "symmetry": "B2 (∥ b)", "relative_intensity": 12, "raman_active": true, "kinetic_energy": "Mg 50%, O 45%", "motion": "stretches Mg–O"}, {"frequency_cm-1": 383, "symmetry": "B1 (∥ a)", "relative_intensity": 0, "raman_active": true, "kinetic_energy": "Mg 83%", "motion": "stretches Mg–O"}, {"frequency_cm-1": 395, "symmetry": "A2", "relative_intensity": null, "raman_active": true, "kinetic_energy": "Mg 64%, O 26%", "motion": "stretches Mg–O"}, {"frequency_cm-1": 397, "symmetry": "B2 (∥ b)", "relative_intensity": 2, "raman_active": true, "kinetic_energy": "O 66%, Mg 26%", "motion": "stretches Mg–O"}, {"frequency_cm-1": 398, "symmetry": "A1 (∥ c)", "relative_intensity": 14, "raman_active": true, "kinetic_energy": "O 66%, Mg 28%", "motion": "stretches Mg–O"}, {"frequency_cm-1": 407, "symmetry": "B1 (∥ a)", "relative_intensity": 6, "raman_active": true, "kinetic_energy": "O 69%, Mg 23%"}, {"frequency_cm-1": 416, "symmetry": "A2", "relative_intensity": null, "raman_active": true, "kinetic_energy": "O 93%", "motion": "bends PO₄ groups"}, {"frequency_cm-1": 418, "symmetry": "A1 (∥ c)", "relative_intensity": 0, "raman_active": true, "kinetic_energy": "O 69%, Mg 30%", "motion": "stretches Mg–O"}, {"frequency_cm-1": 425, "symmetry": "B1 (∥ a)", "relative_intensity": 12, "raman_active": true, "kinetic_energy": "O 72%, Mg 23%", "motion": "stretches Mg–O"}, {"frequency_cm-1": 434, "symmetry": "B2 (∥ b)", "relative_intensity": 0, "raman_active": true, "kinetic_energy": "O 60%, Mg 31%", "motion": "stretches Mg–O"}, {"frequency_cm-1": 515, "symmetry": "A2", "relative_intensity": null, "raman_active": true, "kinetic_energy": "O 95%", "motion": "bends PO₄ groups"}, {"frequency_cm-1": 516, "symmetry": "B1 (∥ a)", "relative_intensity": 0, "raman_active": true, "kinetic_energy": "O 95%", "motion": "bends PO₄ groups"}, {"frequency_cm-1": 542, "symmetry": "B2 (∥ b)", "relative_intensity": 4, "raman_active": true, "kinetic_energy": "O 93%", "motion": "bends PO₄ groups"}, {"frequency_cm-1": 544, "symmetry": "A1 (∥ c)", "relative_intensity": 0, "raman_active": true, "kinetic_energy": "O 93%", "motion": "bends PO₄ groups"}, {"frequency_cm-1": 553, "symmetry": "A1 (∥ c)", "relative_intensity": 0, "raman_active": true, "kinetic_energy": "O 71%, P 22%", "motion": "bends PO₄ groups"}, {"frequency_cm-1": 553, "symmetry": "B1 (∥ a)", "relative_intensity": 22, "raman_active": true, "kinetic_energy": "O 73%, P 23%", "motion": "bends PO₄ groups"}, {"frequency_cm-1": 563, "symmetry": "B2 (∥ b)", "relative_intensity": 0, "raman_active": true, "kinetic_energy": "O 76%, P 16%", "motion": "bends PO₄ groups"}, {"frequency_cm-1": 571, "symmetry": "A2", "relative_intensity": null, "raman_active": true, "kinetic_energy": "O 75%, P 19%", "motion": "bends PO₄ groups"}, {"frequency_cm-1": 609, "symmetry": "B1 (∥ a)", "relative_intensity": 0, "raman_active": true, "kinetic_energy": "O 76%, P 19%", "motion": "bends PO₄ groups"}, {"frequency_cm-1": 612, "symmetry": "B2 (∥ b)", "relative_intensity": 14, "raman_active": true, "kinetic_energy": "O 71%, P 24%", "motion": "bends PO₄ groups"}, {"frequency_cm-1": 613, "symmetry": "A2", "relative_intensity": null, "raman_active": true, "kinetic_energy": "O 78%, P 18%", "motion": "bends PO₄ groups"}, {"frequency_cm-1": 617, "symmetry": "A1 (∥ c)", "relative_intensity": 0, "raman_active": true, "kinetic_energy": "O 72%, P 23%", "motion": "bends PO₄ groups"}, {"frequency_cm-1": 636, "symmetry": "A1 (∥ c)", "relative_intensity": 25, "raman_active": true, "kinetic_energy": "O 76%, P 23%", "motion": "bends PO₄ groups"}, {"frequency_cm-1": 643, "symmetry": "B2 (∥ b)", "relative_intensity": 0, "raman_active": true, "kinetic_energy": "O 74%, P 23%", "motion": "bends PO₄ groups"}, {"frequency_cm-1": 663, "symmetry": "B1 (∥ a)", "relative_intensity": 5, "raman_active": true, "kinetic_energy": "O 77%, P 19%", "motion": "bends PO₄ groups"}, {"frequency_cm-1": 674, "symmetry": "A2", "relative_intensity": null, "raman_active": true, "kinetic_energy": "O 78%", "motion": "bends PO₄ groups"}, {"frequency_cm-1": 955, "symmetry": "B1 (∥ a)", "relative_intensity": 26, "raman_active": true, "kinetic_energy": "O 89%", "motion": "stretches P–O"}, {"frequency_cm-1": 960, "symmetry": "A1 (∥ c)", "relative_intensity": 0, "raman_active": true, "kinetic_energy": "O 95%", "motion": "stretches P–O"}, {"frequency_cm-1": 960, "symmetry": "A2", "relative_intensity": null, "raman_active": true, "kinetic_energy": "O 96%", "motion": "stretches P–O symmetrically"}, {"frequency_cm-1": 965, "symmetry": "B2 (∥ b)", "relative_intensity": 0, "raman_active": true, "kinetic_energy": "O 97%", "motion": "stretches P–O symmetrically"}, {"frequency_cm-1": 998, "symmetry": "B1 (∥ a)", "relative_intensity": 68, "raman_active": true, "kinetic_energy": "O 70%, P 30%", "motion": "stretches P–O antisymmetrically"}, {"frequency_cm-1": 1021, "symmetry": "A1 (∥ c)", "relative_intensity": 33, "raman_active": true, "kinetic_energy": "O 61%, P 39%", "motion": "stretches P–O antisymmetrically"}, {"frequency_cm-1": 1032, "symmetry": "A2", "relative_intensity": null, "raman_active": true, "kinetic_energy": "O 58%, P 41%", "motion": "stretches P–O antisymmetrically"}, {"frequency_cm-1": 1041, "symmetry": "B2 (∥ b)", "relative_intensity": 0, "raman_active": true, "kinetic_energy": "O 61%, P 39%", "motion": "stretches P–O antisymmetrically"}, {"frequency_cm-1": 1052, "symmetry": "B2 (∥ b)", "relative_intensity": 100, "raman_active": true, "kinetic_energy": "O 59%, P 41%", "motion": "stretches P–O antisymmetrically"}, {"frequency_cm-1": 1053, "symmetry": "A1 (∥ c)", "relative_intensity": 0, "raman_active": true, "kinetic_energy": "O 59%, P 41%", "motion": "stretches P–O antisymmetrically"}, {"frequency_cm-1": 1077, "symmetry": "A1 (∥ c)", "relative_intensity": 63, "raman_active": true, "kinetic_energy": "O 59%, P 41%", "motion": "stretches P–O antisymmetrically"}, {"frequency_cm-1": 1077, "symmetry": "B2 (∥ b)", "relative_intensity": 0, "raman_active": true, "kinetic_energy": "O 58%, P 41%", "motion": "stretches P–O antisymmetrically"}, {"frequency_cm-1": 1090, "symmetry": "B1 (∥ a)", "relative_intensity": 6, "raman_active": true, "kinetic_energy": "O 57%, P 42%", "motion": "stretches P–O antisymmetrically"}, {"frequency_cm-1": 1102, "symmetry": "A2", "relative_intensity": null, "raman_active": true, "kinetic_energy": "O 60%, P 40%", "motion": "stretches P–O antisymmetrically"}, {"frequency_cm-1": 1121, "symmetry": "A2", "relative_intensity": null, "raman_active": true, "kinetic_energy": "O 58%, P 42%", "motion": "stretches P–O antisymmetrically"}, {"frequency_cm-1": 1121, "symmetry": "B1 (∥ a)", "relative_intensity": 0, "raman_active": true, "kinetic_energy": "O 58%, P 42%", "motion": "stretches P–O antisymmetrically"}]}, "structure": {"cell": {"a": 10.961, "b": 7.913, "c": 4.812}, "sites": [["Mg", "4a", 0.1213, 0.0978, 0], ["Mg", "4a", 0.1276, 0.6644, 0.007], ["P", "4a", 0.167, 0.88, 0.4516], ["O", "4a", 0.0425, 0.8781, 0.2945], ["O", "4a", 0.1521, 0.8808, 0.7679], ["O", "4a", 0.2305, 0.0405, 0.3457], ["O", "4a", 0.2335, 0.7215, 0.3465], ["Cl", "4a", 0.0623, 0.3775, 0.2544]], "relaxed_in": "r²SCAN", "starting_structure": "a calculated one from the Materials Project"}, "ground_state": {"method": "r²SCAN", "program": "dft", "energy_above_hull_meV_per_atom": 3, "magnetic_order": "none"}, "notes_on_the_results": {"notes": ["The Born charges, as means over directions and each element's atoms, are 2.17 for Mg, 3.31 for P, −1.66 for O and −1.02 for Cl. A line's dipole needn't follow from the mean Born charges, since their principal values run from −2.37 to −1.08 for O and from −1.24 to −0.66 for Cl."]}, "run_times": {"this_property": ["r²SCAN DFPT Γ-point phonons, permittivity and Born charges with their ground state (32 atoms, 45 k-points, further k-points of its own for the field's response): 2.7 min on 16 vCPUs (Intel Xeon)."]}}